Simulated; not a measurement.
{"formula": "Rb2Ba3US6", "space_group": "C2/m", "property": "magnetic ground state among collinear orders", "method": {"name": "r²SCAN+rVV10", "program": "dft", "known_error": "On compounds of Ce, Yb and the actinides in our tests, it told rightly whether a magnet has a net moment or is an antiferromagnet in 29 of 41, and gave moments to 30 of 43 that have no magnetic order. Its competing phases and elements may have used any of our builds. Put on one zero, their energies agreed within 0.13 meV per atom in nine of ten, but about one magnetic run in fifty ended in another state."}, "notes": ["The moments are spins alone, and a site's is that within a sphere whose radius is about 0.4 of its atom's shortest bond.", "A label such as S1 counts that element's sites, in the structure's order.", "The values with spin–orbit coupling rest on a further run, with no atom moved and the spins started along c. All the others leave it out. A small change in an actinide's spin doesn't show that the coupling matters little.", "A partly filled 5f shell has several states in r²SCAN, and a calculation can end in one that is up to 0.1 eV per atom above the lowest, with another gap and another ranking of the magnetic orders.", "The moments on uranium are the spins alone, without the orbital moment, which opposes the spin and is usually as large or larger. The real moments on uranium, and their order, may be quite different, or they may vanish.", "r²SCAN puts the filled 5f levels of uranium too high and the empty ones too low, so the real gap may be much wider than r²SCAN's."], "caution": "Some of these results are doubtful; see the notes after them.", "structure": {"cell": {"a": 7.896, "b": 13.532, "c": 7.455, "beta": 110.89}, "sites": [["Rb", "4g", 0, 0.165, 0], ["Ba", "2c", 0, 0, 0.5], ["Ba", "4h", 0, 0.3266, 0.5], ["U", "2b", 0, 0.5, 0], ["S", "4i", 0.2998, 0, 0.2337], ["S", "8j", 0.2234, 0.3548, 0.2395]], "relaxed_in": "r²SCAN+rVV10", "starting_structure": "a calculated one from the Alexandria database"}, "values": {"magnetic_order": "antiferromagnetic", "kind_of_order_is_decided_in_this_method": false, "net_moment_μB_per_formula_unit": 0.0, "site_moments_μB": {"U": [1.94, -1.94], "S1": [0.04, -0.04]}, "with_spin_orbit": {"sizes_of_spin_moments_μB": {"U": 1.82}}, "without_it_on_the_same_k_points": {"sizes_of_spin_moments_μB": {"U": 1.94}}, "list_of_orders": [{"order": "the ground state's order (spins opposed in none of the U–U pairs at 7.49 Å and half at 7.80 Å)", "energy_meV_per_magnetic_atom": 0.0}, {"order": "spins opposed in none of the U–U pairs at 7.49 Å and all at 7.80 Å", "energy_meV_per_magnetic_atom": 0.0}, {"order": "parallel spins", "energy_meV_per_magnetic_atom": 0}, {"order": "spins opposed in all of the U–U pairs at 7.49 Å and none at 7.80 Å", "energy_meV_per_magnetic_atom": 0.1}]}, "ground_state": {"method": "r²SCAN+rVV10", "program": "dft", "energy_above_hull_meV_per_atom": 53}, "notes_on_the_results": {"notes": ["By their coarse meshes of k-points, the list's energies can be several meV off.", "The magnetic order is undecided, since the orders that were compared may have ended in different structures or states. The values are for the one that ends lowest. Spins are parallel out to 7.46 Å, and opposed in half of the U–U pairs at 7.83 Å and in all at 7.90 Å. The spins form alternating (110) layers, 6.5 Å apart. With its spins parallel, the net moment is 2.00 μB per formula unit, which counts the spin outside the spheres too.", "This is the lowest state found from seven collinear starts. The list's distances and energies, per U, are from rougher runs with fewer k-points, on the structure relaxed from parallel spins. With the two compared states relaxed and with the full k-points, this state lies 50 meV per U below parallel spins. The list leaves out further states, from +0.1 up.", "In its magnetic order, a distortion shifts atoms by up to 0.01 Å, which is averaged out in the structure that is given.", "The spins lie far apart for so large a coupling. So the final difference probably comes from a distortion or a state that only one of the orders reached."]}}